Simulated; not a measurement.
{"property": "XPS core-level shifts at a defect", "host": "4H-SiC", "formula": "SiC", "space_group": "P6_3mc", "defect": "As on a site of Si next to F on a site of C", "symbol": "As_Si–F_C(0)", "charge": 0, "series": ["Core-level shifts of As in 4H-SiC", "Core-level shifts of F in 4H-SiC", "Core-level shifts of the host's atoms around a guest on a site of Si next to F on a site of C in 4H-SiC"], "method": "Every value is calculated by DFT, and not measured, in the plane-wave PAW program VASP 6.6.1. The cell has 160 sites, on a lattice from r²SCAN in our DFT code, with one mean-value k-point, a cutoff of 410 eV and the PAW files As_GW, C, F and Si_GW. The start is the lowest state of this charge in an earlier search of many sites, shapes and spins, in r²SCAN and HSE06. Its relaxation is in the meta-GGA r²SCAN, as a closed shell. That state's bonds, charges and core levels are used to choose at most three atoms, within 5.5 Å of the defect. On that structure, r²SCAN, the screened hybrid HSE06 and the GGA PBEsol give each one's binding energy as the difference of two total energies (ΔSCF), without and with a whole core hole. Its electron leaves the cell, the valence electrons relax, and the atoms and the other core electrons are held. The hole has no spin, and there is no spin–orbit coupling. Such an energy holds a constant of the PAW file, so only its shift is given, from a reference in the same supercell. Our own code aligns each cell with the perfect one by its far atoms' core levels, and takes out the potential of a charged defect's images, as Kumagai and Oba's point charges (Phys. Rev. B 89, 195205) in the crystal's calculated static permittivity. Bader charges are from critic2, with the smooth valence density summed in the whole density's basins, so they can differ from all-electron ones. The warm-ups start from neutral atoms' density, which in a charged cell draws a harmless warning from VASP's mixer (BRMIX).", "definitions": "A positive shift is to a higher binding energy. It's that between two peaks of one sample, with one Fermi level, in the limit of few defects. A defect that moves the Fermi level also moves all the peaks together, which isn't counted. A charged defect's own potential is counted, with no screening by free carriers or by a nearby defect of the other sign. The initial-state part is from the Kohn–Sham core level in the ground state, and the screening part is the rest, which is negative where the electrons screen the hole better than at the reference. The final state is the one that an SCF with a closed shell reached, and there are no satellites, widths or intensities. Few atoms lie beside a dilute defect, so a shift doesn't show that its peak could be seen. A small v is a vacancy.", "lab_check": "This method missed its lab check, whose mark was a mean miss of 25%. On 36 shifts of a host's atom with one or two known bonds changed, r²SCAN's mean miss was 0.63 eV, or 56% of the measured shifts' mean size (59% in HSE06 and 52% in PBEsol). Of the 34 that were measured at 0.3 eV or more, it gave 33 the right sign and 1 almost no shift, but it gave the smaller shift of Si–H in silicon the wrong sign. All are lines of O, C, Si, Ge or As, so no metal's line was checked, and none was measured at a lone defect in a bulk crystal. They are of the same bond at a surface, at an interface or in a film, where its strain, screening and charge differ. Our shift was too large in 13 of the 14 where our defect was charged (mostly O–H), and too small in 15 of the 22 where it was neutral. On 6 shifts between two forms of a guest, mostly in heavily doped or implanted samples, r²SCAN's mean miss was 2.55 eV (89%), with every sign right. Most of that miss is from two shifts in SiO₂ between forms of opposite charge, which it made about 2.5 times too large.", "known_error": "In our tests in r²SCAN, a cell about twice as large moved 35 shifts at 16 charged defects by a mean 0.02 eV (1.5% of their mean size) and at most 0.08, and 12 shifts at 6 neutral ones by a mean 0.04 eV (6%) and at most 0.15, at a deep defect in silicon. A cutoff of 600 eV with harder PAW files for the light elements moved 20 shifts by a mean 0.01 eV (0.7%). Like atoms' core levels in the perfect cells differ by up to 0.04 eV, and mostly by under 0.01, so a shift of under 0.1 eV means little. Searching 61 defects again, with three times the random moves, found a lower state at 7 of their 183 stable charges (4%).", "notes": ["This PAW file for As freezes the shallow 3d shell that holds the hole, which can put its shifts off, above all beside O or F. "], "lines": [{"line": "As 3d", "atom": "As1", "which": "the defect's own As", "neighbours_in_r²SCAN": "3 C at 1.97 to 2.00 Å and 1 F at 2.56 Å", "Bader_charge_in_r²SCAN_e": 0.76, "against": "the line of As_Si(+1) in the same crystal", "shift_eV": {"r²SCAN": -2.0, "HSE06": -1.99, "PBEsol": -1.84}, "agreement_between_methods": "The three methods agree on the sign. They span 0.16 eV, or 8% of their mean size.", "parts_in_r²SCAN_eV": {"initial_state": -2.02, "screening": 0.02}, "alignment_and_images_included_in_r²SCAN_eV": -0.34, "reference_sites_in_r²SCAN": [{"neighbours": "4 C at 1.92 Å", "Bader_charge_e": 1.34}]}, {"line": "F 1s", "atom": "F2", "which": "the defect's own F", "neighbours_in_r²SCAN": "2 Si at 1.63 to 1.91 Å", "Bader_charge_in_r²SCAN_e": -0.97, "against": "the line of F_C(+1) in the same crystal", "shift_eV": {"r²SCAN": -1.13, "HSE06": -1.16, "PBEsol": -1.03}, "agreement_between_methods": "The three methods agree on the sign. They span 0.13 eV, or 12% of their mean size.", "parts_in_r²SCAN_eV": {"initial_state": -1.33, "screening": 0.2}, "alignment_and_images_included_in_r²SCAN_eV": -0.33, "reference_sites_in_r²SCAN": [{"neighbours": "2 Si at 1.79 to 1.80 Å", "Bader_charge_e": -0.99}]}, {"line": "C 1s", "atom": "C7", "which": "the C whose bonds the defect changes most, or one of several such, which is on or near a site of its own, 2.0 Å from the nearest part of the defect", "neighbours_in_r²SCAN": "3 Si at 1.86 to 1.90 Å and 1 As at 2.00 Å", "Bader_charge_in_r²SCAN_e": -2.3, "against": "the line of C on the same kind of site in the perfect crystal", "shift_eV": {"r²SCAN": 0.22, "HSE06": 0.23, "PBEsol": 0.21}, "shift_from_the_mean_line_of_all_its_sites_eV": {"r²SCAN": 0.24, "HSE06": 0.26, "PBEsol": 0.23}, "agreement_between_methods": "The three methods agree on the sign. They span 0.02 eV, or 9% of their mean size.", "parts_in_r²SCAN_eV": {"initial_state": 0.49, "screening": -0.27}, "alignment_and_images_included_in_r²SCAN_eV": 0.01, "reference_sites_in_r²SCAN": [{"share": 0.5, "neighbours": "4 Si at 1.88 to 1.90 Å", "Bader_charge_e": -2.73, "shift_from_the_mean_eV": -0.03}, {"is_this_atom's": true, "share": 0.5, "neighbours": "4 Si at 1.89 Å", "Bader_charge_e": -2.73, "shift_from_the_mean_eV": 0.03}]}], "structure_in_r²SCAN": {"shape": "One As lies on a 4-fold site of Si, with 3 C at 1.97 to 2.00 Å and 1 F at 2.56 Å. One F lies 0.99 Å from a 4-fold site of C, with 2 Si at 1.63 to 1.91 Å. Those two atoms are 2.56 Å apart. The site of Si that holds As is of kind 2 of 2, which has 4 C at 1.89 to 1.90 Å in the perfect crystal. The site of C that holds F is of kind 2 of 2, which has 4 Si at 1.89 Å in the perfect crystal.", "largest_force_eV_per_Å": 0.01, "triplet_above_the_closed_shell_at_this_structure_and_k_point_eV": 1.42, "nearest_and_most_shifted_atoms": {"columns": "atom, x, y and z (Å from the defect's middle), Bader charge (e), and initial-state shift (eV; As 3d, C 1s, F 1s and Si 2p) from its own site in the perfect crystal, or for one of the defect's own atoms from its reference", "rows": ["As1 0.741 0.724 0.748 +0.76 -2.02", "F2 -0.741 -0.724 -0.748 -0.97 -1.33", "Si3 -0.751 -0.240 -2.306 +2.85 +0.79", "Si4 -0.944 -1.827 0.798 +2.29 +0.45", "C5 0.818 0.741 2.718 -2.32 +0.40", "C6 0.823 2.573 0.064 -2.31 +0.44", "C7 2.381 -0.175 0.054 -2.30 +0.49", "C8 0.851 -1.090 -2.582 -2.75 -0.09", "C9 -2.358 -1.091 -2.577 -2.75 -0.08", "Si10 -2.300 0.500 0.850 +1.87 -0.36", "C11 0.711 -2.755 0.093 -2.64 +0.18", "C12 -2.338 -2.846 0.055 -2.73 -0.09", "Si13 0.771 -2.828 -1.814 +2.72 +0.07", "Si14 -2.311 -2.842 -1.838 +2.74 +0.07", "C15 -0.744 1.586 -2.477 -2.75 +0.30", "Si16 -0.761 3.362 0.712 +2.72 -0.01", "C17 -2.244 2.369 0.095 -2.64 +0.36"]}, "references": {"As_Si(+1)": "One As lies on a 4-fold site of Si, with 4 C at 1.92 Å. The site of Si that holds As is of kind 1 of 2, which has 4 C at 1.88 to 1.89 Å in the perfect crystal.", "F_C(+1)": "One F lies 0.86 Å from a 4-fold site of C, with 2 Si at 1.79 to 1.80 Å. The site of C that holds F is of kind 2 of 2, which has 4 Si at 1.89 Å in the perfect crystal."}, "primitive_cell_Å": ["3.0779 0.0000 0.0000", "-1.5390 2.6655 0.0000", "0.0000 0.0000 10.0772"], "supercell_matrix": [[0, 4, 0], [2, -1, -1], [-5, -2, 0]], "nearest_image_Å": 12.3}, "run_times": ["r²SCAN relaxation in VASP, with core levels and a triplet's single point, 3 runs (160 atoms): 634 to 1,310 s each on 16 vCPUs (AMD EPYC).", "r²SCAN relaxation of the perfect cell in VASP, with core levels and Bader charges (160 atoms): 369 s on 16 vCPUs (AMD EPYC).", "r²SCAN single point in VASP, and its Bader charges in critic2, 4 runs (160 atoms): 179 to 277 s each on 16 vCPUs (AMD EPYC).", "r²SCAN single points without a core hole and with each, in VASP, from a semilocal warm-up, 4 runs (160 atoms): 410 to 752 s each on 16 vCPUs (AMD EPYC, Intel Xeon).", "HSE06 single point without a core hole, in VASP, from a semilocal warm-up, 4 runs (160 atoms): 331 to 651 s each on 16 vCPUs (AMD EPYC, Intel Xeon).", "HSE06 single point with a core hole, in VASP, from a semilocal warm-up, 7 runs (160 atoms): 393 to 785 s each on 16 vCPUs (AMD EPYC).", "PBEsol single points without a core hole and with each, in VASP, from a semilocal warm-up, 4 runs (160 atoms): 192 to 707 s each on 16 vCPUs (AMD EPYC, Intel Xeon).", "PBEsol single point without a core hole, in VASP, from a semilocal warm-up (160 atoms): 72 s on 16 vCPUs (AMD EPYC)."]}